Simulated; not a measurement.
{"material": "amorphous Ga₀.₈Ti₀.₂O₁.₆ on GaN", "family": "amorphous insulators on GaN and silicon carbide", "design": {"channel": "GaN", "host": "Ga", "guest": "Ti", "share": 0.2, "nitrogen": 0}, "what": "one periodic stack of amorphous Ga₀.₈Ti₀.₂O₁.₆ and GaN(0001), with two interfaces", "formula": "Ga160Ti10H18N120O89", "method": "Quenched from the melt with the learned potential PET-MAD, and partly relaxed in r²SCAN with the channel's inner planes held. The barriers use this stack's line-up, HSE06 edges for the channel, and dielectric-dependent PBE0 edges for the vibrating glass. The channel is two mirrored halves, whose backs are capped with hydrogen and face each other across a gap.", "check_against_measurements": {"summary": "Barriers for holes were compared with 18 photoemission values from three groups, mostly of simple oxides on GaN. A change of insulator within one group's values was 0.63 eV off, against 1.03 eV for predicting no change, but among the metal oxides alone it was hardly better than predicting no change. Barriers for electrons failed the same check (1.6 eV off, no better than no change), and oxynitrides, the interface's own dipole and the other properties are unchecked.", "properties": {"barrier for holes": {"bar": "missed, with an error in a change of 0.63 eV, where 0.5 was allowed and predicting no change gives 1.03", "least_change_taken_as_resolved": "0.65 eV"}}, "failed": {"barrier for electrons": "an error in a change of 1.63 eV, against a bar of 0.50 and 1.60 for predicting no change"}}, "known_limit": "Against 12 measured cases on GaN and SiC, ten of this method's conduction edges were within about 0.8 eV, as often high as low. MgO's was about 3 eV too low, and that of an oxide of Al and Ti 1.5 eV too high. So a change in the barrier for electrons between insulators was no better than predicting none.", "caveats": ["By our own rule, a cell is partly crystallised if its cations' strongest Bragg peak is over half a perfect crystal's. Glassy ones have 0.15 to 0.4 of it, and some lie between.", "The hybrid's gaps of these glasses can miss those of real films by about 2 eV either way. Silica's is 9.9 eV against a measured 8.9 (Afanas'ev and Stesmans, 2000), and MgO's barriers on GaN are 2.3 eV for holes and 0.1 for electrons, against a measured 1.2 and 2.8 (Supardan and colleagues, 2019)."], "against_photoemission": "This very pair wasn't compared. In the check's Ga₂O₃ on GaN, the insulator's conduction edge over the channel's valence edge is 0.38 eV below one group's measured value, and the barrier for holes is within 0.1 eV of one group's measured value. This design may miss by another amount.", "quench_ps": 13.8, "partly_crystallised": false, "strongest_bragg_peak_of_the_cations": 0.239, "barriers_ev": {"electrons": 1.341, "holes": 0.516}, "r2scan_gap_at_one_k_point_ev": 1.829, "largest_force_left_ev_angstrom": 0.122, "structure_from_learned_potential": {"lattice_angstrom": [[9.567, 5.524, 0.0], [-9.567, 5.524, 0.0], [0.0, 0.0, 48.195]], "sites_fractional": [["Ga", 0.9975, 0.5057, 0.5792], ["Ga", 0.1673, 0.8373, 0.5853], ["Ga", 0.0018, 0.0078, 0.5804], ["Ga", 0.1678, 0.336, 0.5826], ["Ga", 0.328, 0.6675, 0.5822], ["Ga", 0.3343, 0.1732, 0.5831], ["Ga", 0.4986, 0.5061, 0.5818], ["Ga", 0.6674, 0.8408, 0.5809], ["Ga", 0.4993, 0.0041, 0.5816], ["Ga", 0.6683, 0.3446, 0.5834], ["Ga", 0.8306, 0.6695, 0.5829], ["Ga", 0.8334, 0.1788, 0.5821], ["N", 0.1667, 0.674, 0.5686], ["N", 0.3317, 0.0034, 0.5702], ["N", 0.1681, 0.1716, 0.5683], ["N", 0.3318, 0.5029, 0.5689], ["N", 0.497, 0.8341, 0.5693], ["N", 0.501, 0.3399, 0.5695], ["N", 0.6659, 0.6729, 0.5689], ["N", 0.8338, 0.01, 0.5687], ["N", 0.6653, 0.1755, 0.5693], ["N", 0.8299, 0.5065, 0.5677], ["N", 0.9999, 0.8365, 0.5704], ["N", 0.0021, 0.3378, 0.569], ["Ga", 0.1673, 0.6686, 0.5283], ["Ga", 0.3323, 1.0, 0.529], ["Ga", 0.1675, 0.1677, 0.5281], ["Ga", 0.3331, 0.5002, 0.5283], ["Ga", 0.4993, 0.833, 0.5283], ["Ga", 0.5004, 0.3339, 0.5287], ["Ga", 0.6668, 0.6672, 0.5283], ["Ga", 0.8335, 0.0016, 0.528], ["Ga", 0.6666, 0.1683, 0.5285], ["Ga", 0.832, 0.5006, 0.5278], ["Ga", 0.0004, 0.8329, 0.529], ["Ga", 0.0006, 0.3333, 0.5282], ["N", 0.0, 0.5, 0.515], ["N", 0.1667, 0.8333, 0.515], ["N", 0.0, 0.0, 0.515], ["N", 0.1667, 0.3333, 0.515], ["N", 0.3333, 0.6667, 0.515], ["N", 0.3333, 0.1667, 0.515], ["N", 0.5, 0.5, 0.515], ["N", 0.6667, 0.8333, 0.515], ["N", 0.5, 0.0, 0.515], ["N", 0.6667, 0.3333, 0.515], ["N", 0.8333, 0.6667, 0.515], ["N", 0.8333, 0.1667, 0.515], ["Ga", 0.0, 0.5, 0.4744], ["Ga", 0.1667, 0.8333, 0.4744], ["Ga", 0.0, 0.0, 0.4744], ["Ga", 0.1667, 0.3333, 0.4744], ["Ga", 0.3333, 0.6667, 0.4744], ["Ga", 0.3333, 0.1667, 0.4744], ["Ga", 0.5, 0.5, 0.4744], ["Ga", 0.6667, 0.8333, 0.4744], ["Ga", 0.5, 0.0, 0.4744], ["Ga", 0.6667, 0.3333, 0.4744], ["Ga", 0.8333, 0.6667, 0.4744], ["Ga", 0.8333, 0.1667, 0.4744], ["N", 0.1667, 0.6667, 0.4611], ["N", 0.3333, 1.0, 0.4611], ["N", 0.1667, 0.1667, 0.4611], ["N", 0.3333, 0.5, 0.4611], ["N", 0.5, 0.8333, 0.4611], ["N", 0.5, 0.3333, 0.4611], ["N", 0.6667, 0.6667, 0.4611], ["N", 0.8333, 1.0, 0.4611], ["N", 0.6667, 0.1667, 0.4611], ["N", 0.8333, 0.5, 0.4611], ["N", 0.0, 0.8333, 0.4611], ["N", 1.0, 0.3333, 0.4611], ["Ga", 0.1667, 0.6667, 0.4205], ["Ga", 0.3333, 1.0, 0.4205], ["Ga", 0.1667, 0.1667, 0.4205], ["Ga", 0.3333, 0.5, 0.4205], ["Ga", 0.5, 0.8333, 0.4205], ["Ga", 0.5, 0.3333, 0.4205], ["Ga", 0.6667, 0.6667, 0.4205], ["Ga", 0.8333, 1.0, 0.4205], ["Ga", 0.6667, 0.1667, 0.4205], ["Ga", 0.8333, 0.5, 0.4205], ["Ga", 0.0, 0.8333, 0.4205], ["Ga", 1.0, 0.3333, 0.4205], ["N", 0.0, 0.5, 0.4072], ["N", 0.1667, 0.8333, 0.4072], ["N", 0.0, 0.0, 0.4072], ["N", 0.1667, 0.3333, 0.4072], ["N", 0.3333, 0.6667, 0.4072], ["N", 0.3333, 0.1667, 0.4072], ["N", 0.5, 0.5, 0.4072], ["N", 0.6667, 0.8333, 0.4072], ["N", 0.5, 0.0, 0.4072], ["N", 0.6667, 0.3333, 0.4072], ["N", 0.8333, 0.6667, 0.4072], ["N", 0.8333, 0.1667, 0.4072], ["Ga", 0.0, 0.5, 0.3666], ["Ga", 0.1667, 0.8333, 0.3666], ["Ga", 0.0, 0.0, 0.3666], ["Ga", 0.1667, 0.3333, 0.3666], ["Ga", 0.3333, 0.6667, 0.3666], ["Ga", 0.3333, 0.1667, 0.3666], ["Ga", 0.5, 0.5, 0.3666], ["Ga", 0.6667, 0.8333, 0.3666], ["Ga", 0.5, 0.0, 0.3666], ["Ga", 0.6667, 0.3333, 0.3666], ["Ga", 0.8333, 0.6667, 0.3666], ["Ga", 0.8333, 0.1667, 0.3666], ["N", 0.1667, 0.6667, 0.3533], ["N", 0.3333, 1.0, 0.3533], ["N", 0.1667, 0.1667, 0.3533], ["N", 0.3333, 0.5, 0.3533], ["N", 0.5, 0.8333, 0.3533], ["N", 0.5, 0.3333, 0.3533], ["N", 0.6667, 0.6667, 0.3533], ["N", 0.8333, 1.0, 0.3533], ["N", 0.6667, 0.1667, 0.3533], ["N", 0.8333, 0.5, 0.3533], ["N", 0.0, 0.8333, 0.3533], ["N", 1.0, 0.3333, 0.3533], ["H", 0.3333, 1.0, 0.3322], ["H", 0.1667, 0.1667, 0.3322], ["H", 0.3333, 0.5, 0.3322], ["H", 0.5, 0.8333, 0.3322], ["H", 0.6667, 0.6667, 0.3322], ["H", 0.6667, 0.1667, 0.3322], ["H", 0.8333, 0.5, 0.3322], ["H", 0.0, 0.8333, 0.3322], ["H", 1.0, 0.3333, 0.3322], ["Ga", 0.9985, 0.4977, 0.0005], ["Ga", 0.168, 0.8334, 0.9989], ["Ga", 0.0031, 0.9978, 0.0043], ["Ga", 0.1655, 0.3317, 0.0018], ["Ga", 0.3342, 0.6642, 0.002], ["Ga", 0.3344, 0.164, 0.9999], ["Ga", 0.4979, 0.4926, 0.9993], ["Ga", 0.6685, 0.8298, 0.0015], ["Ga", 0.4981, 0.9951, 0.9988], ["Ga", 0.6653, 0.3303, 0.9986], ["Ga", 0.8357, 0.6633, 0.9972], ["Ga", 0.8352, 0.1619, 0.0014], ["N", 0.1662, 0.6652, 0.0129], ["N", 0.3339, 0.998, 0.0131], ["N", 0.1705, 0.168, 0.0141], ["N", 0.3353, 0.4983, 0.0137], ["N", 0.5022, 0.8313, 0.0135], ["N", 0.4985, 0.3294, 0.0134], ["N", 0.667, 0.6597, 0.0117], ["N", 0.8339, 0.9963, 0.015], ["N", 0.6659, 0.1616, 0.0119], ["N", 0.8323, 0.4976, 0.0126], ["N", 0.9998, 0.8267, 0.0134], ["N", 0.9987, 0.3325, 0.0141], ["Ga", 0.1662, 0.6667, 0.0537], ["Ga", 0.3334, 0.9997, 0.0536], ["Ga", 0.1683, 0.1675, 0.0545], ["Ga", 0.3344, 0.5, 0.0542], ["Ga", 0.5006, 0.8338, 0.054], ["Ga", 0.4999, 0.3328, 0.0537], ["Ga", 0.6672, 0.6651, 0.0532], ["Ga", 0.8331, 0.9998, 0.0549], ["Ga", 0.6661, 0.1661, 0.0532], ["Ga", 0.8328, 0.4998, 0.0533], ["Ga", 0.9997, 0.8308, 0.0539], ["Ga", 0.9998, 0.3336, 0.0543], ["N", 0.0, 0.5, 0.0672], ["N", 0.1667, 0.8333, 0.0672], ["N", 0.0, 0.0, 0.0672], ["N", 0.1667, 0.3333, 0.0672], ["N", 0.3333, 0.6667, 0.0672], ["N", 0.3333, 0.1667, 0.0672], ["N", 0.5, 0.5, 0.0672], ["N", 0.6667, 0.8333, 0.0672], ["N", 0.5, 0.0, 0.0672], ["N", 0.6667, 0.3333, 0.0672], ["N", 0.8333, 0.6667, 0.0672], ["N", 0.8333, 0.1667, 0.0672], ["Ga", 0.0, 0.5, 0.1078], ["Ga", 0.1667, 0.8333, 0.1078], ["Ga", 0.0, 0.0, 0.1078], ["Ga", 0.1667, 0.3333, 0.1078], ["Ga", 0.3333, 0.6667, 0.1078], ["Ga", 0.3333, 0.1667, 0.1078], ["Ga", 0.5, 0.5, 0.1078], ["Ga", 0.6667, 0.8333, 0.1078], ["Ga", 0.5, 0.0, 0.1078], ["Ga", 0.6667, 0.3333, 0.1078], ["Ga", 0.8333, 0.6667, 0.1078], ["Ga", 0.8333, 0.1667, 0.1078], ["N", 0.1667, 0.6667, 0.1211], ["N", 0.3333, 1.0, 0.1211], ["N", 0.1667, 0.1667, 0.1211], ["N", 0.3333, 0.5, 0.1211], ["N", 0.5, 0.8333, 0.1211], ["N", 0.5, 0.3333, 0.1211], ["N", 0.6667, 0.6667, 0.1211], ["N", 0.8333, 1.0, 0.1211], ["N", 0.6667, 0.1667, 0.1211], ["N", 0.8333, 0.5, 0.1211], ["N", 0.0, 0.8333, 0.1211], ["N", 1.0, 0.3333, 0.1211], ["Ga", 0.1667, 0.6667, 0.1617], ["Ga", 0.3333, 1.0, 0.1617], ["Ga", 0.1667, 0.1667, 0.1617], ["Ga", 0.3333, 0.5, 0.1617], ["Ga", 0.5, 0.8333, 0.1617], ["Ga", 0.5, 0.3333, 0.1617], ["Ga", 0.6667, 0.6667, 0.1617], ["Ga", 0.8333, 1.0, 0.1617], ["Ga", 0.6667, 0.1667, 0.1617], ["Ga", 0.8333, 0.5, 0.1617], ["Ga", 0.0, 0.8333, 0.1617], ["Ga", 1.0, 0.3333, 0.1617], ["N", 0.0, 0.5, 0.1749], ["N", 0.1667, 0.8333, 0.1749], ["N", 0.0, 0.0, 0.1749], ["N", 0.1667, 0.3333, 0.1749], ["N", 0.3333, 0.6667, 0.1749], ["N", 0.3333, 0.1667, 0.1749], ["N", 0.5, 0.5, 0.1749], ["N", 0.6667, 0.8333, 0.1749], ["N", 0.5, 0.0, 0.1749], ["N", 0.6667, 0.3333, 0.1749], ["N", 0.8333, 0.6667, 0.1749], ["N", 0.8333, 0.1667, 0.1749], ["Ga", 0.0, 0.5, 0.2156], ["Ga", 0.1667, 0.8333, 0.2156], ["Ga", 0.0, 0.0, 0.2156], ["Ga", 0.1667, 0.3333, 0.2156], ["Ga", 0.3333, 0.6667, 0.2156], ["Ga", 0.3333, 0.1667, 0.2156], ["Ga", 0.5, 0.5, 0.2156], ["Ga", 0.6667, 0.8333, 0.2156], ["Ga", 0.5, 0.0, 0.2156], ["Ga", 0.6667, 0.3333, 0.2156], ["Ga", 0.8333, 0.6667, 0.2156], ["Ga", 0.8333, 0.1667, 0.2156], ["N", 0.1667, 0.6667, 0.2288], ["N", 0.3333, 1.0, 0.2288], ["N", 0.1667, 0.1667, 0.2288], ["N", 0.3333, 0.5, 0.2288], ["N", 0.5, 0.8333, 0.2288], ["N", 0.5, 0.3333, 0.2288], ["N", 0.6667, 0.6667, 0.2288], ["N", 0.8333, 1.0, 0.2288], ["N", 0.6667, 0.1667, 0.2288], ["N", 0.8333, 0.5, 0.2288], ["N", 0.0, 0.8333, 0.2288], ["N", 1.0, 0.3333, 0.2288], ["H", 0.3333, 1.0, 0.25], ["H", 0.1667, 0.1667, 0.25], ["H", 0.3333, 0.5, 0.25], ["H", 0.5, 0.8333, 0.25], ["H", 0.6667, 0.6667, 0.25], ["H", 0.6667, 0.1667, 0.25], ["H", 0.8333, 0.5, 0.25], ["H", 0.0, 0.8333, 0.25], ["H", 1.0, 0.3333, 0.25], ["O", 0.1446, 0.6936, 0.9162], ["Ti", 0.576, 0.0878, 0.6978], ["O", 0.8899, 0.2949, 0.764], ["O", 0.7469, 0.3509, 0.8665], ["O", 0.1462, 0.4653, 0.8651], ["O", 0.8132, 0.1985, 0.6218], ["O", 0.6145, 0.6663, 0.913], ["Ga", 0.3948, 0.1856, 0.655], ["O", 0.5332, 0.7138, 0.6726], ["O", 0.6635, 0.5339, 0.8619], ["Ti", 0.851, 0.9775, 0.9461], ["Ga", 0.8443, 0.1378, 0.8916], ["Ga", 0.1289, 0.7958, 0.8844], ["O", 0.4771, 0.5067, 0.721], ["O", 0.4856, 0.1785, 0.7126], ["O", 0.1711, 0.8145, 0.6239], ["Ga", 0.5684, 0.3308, 0.8721], ["O", 0.9866, 0.4808, 0.961], ["O", 0.4231, 0.6195, 0.8652], ["O", 0.5402, 0.8391, 0.8227], ["Ti", 0.5146, 0.2771, 0.7463], ["Ga", 0.3329, 0.5013, 0.6375], ["Ga", 0.2143, 0.9104, 0.6605], ["Ga", 0.6457, 0.3931, 0.694], ["O", 0.7079, 0.04, 0.673], ["O", 0.6844, 0.1149, 0.7268], ["O", 0.4238, 0.7882, 0.9117], ["Ga", 0.8818, 0.7553, 0.6944], ["O", 0.396, 0.857, 0.7733], ["Ga", 0.9086, 0.1139, 0.8016], ["O", 0.918, 0.4998, 0.8315], ["O", 0.9985, 0.0128, 0.6192], ["O", 0.2319, 0.724, 0.6717], ["O", 0.201, 0.0844, 0.6658], ["O", 0.3204, 0.1854, 0.6202], ["O", 0.9655, 0.8581, 0.7568], ["Ga", 0.8458, 0.5528, 0.863], ["Ga", 0.0008, 0.8856, 0.8302], ["Ga", 0.3505, 0.8236, 0.7374], ["O", 0.8975, 0.8838, 0.9213], ["Ga", 0.0734, 0.6519, 0.6986], ["Ga", 0.1606, 0.4304, 0.8277], ["Ga", 0.1378, 0.3301, 0.89], ["O", 0.878, 0.157, 0.9641], ["O", 0.7153, 0.2927, 0.6748], ["O", 0.1969, 0.4163, 0.7591], ["Ti", 0.29, 0.6364, 0.8822], ["Ga", 0.8336, 0.3706, 0.6422], ["O", 0.7071, 0.843, 0.9638], ["Ga", 0.6389, 0.5113, 0.6409], ["Ga", 0.4984, 0.3146, 0.9433], ["O", 0.0421, 0.1178, 0.7789], ["Ga", 0.7866, 0.691, 0.9242], ["O", 0.9724, 0.7542, 0.8624], ["O", 0.8598, 0.5895, 0.907], ["O", 0.6632, 0.4249, 0.7311], ["O", 0.7156, 0.5913, 0.6777], ["O", 0.7443, 0.1107, 0.8604], ["Ga", 0.0537, 0.6299, 0.8083], ["Ga", 0.9779, 0.61, 0.9371], ["Ga", 0.8784, 0.0552, 0.6861], ["O", 0.0603, 0.4773, 0.7137], ["O", 0.0003, 0.4839, 0.6639], ["O", 0.177, 0.8344, 0.9602], ["O", 0.1836, 0.3328, 0.6216], ["O", 0.5013, 0.3145, 0.9068], ["Ga", 0.5999, 0.6509, 0.7005], ["O", 0.2513, 0.7602, 0.8658], ["Ga", 0.137, 0.0875, 0.8831], ["O", 0.2556, 0.3389, 0.8149], ["O", 0.3321, 0.6564, 0.9628], ["O", 0.7985, 0.6787, 0.6216], ["Ga", 0.3787, 0.7063, 0.6871], ["O", 0.646, 0.3303, 0.9618], ["Ga", 0.1325, 0.1633, 0.641], ["O", 0.769, 0.9943, 0.7695], ["O", 0.8712, 0.8961, 0.6707], ["Ga", 0.0839, 0.3926, 0.6821], ["Ga", 0.047, 0.4458, 0.7515], ["Ga", 0.3793, 0.5418, 0.746], ["O", 0.1476, 0.1624, 0.9237], ["O", 0.8586, 0.6601, 0.9584], ["O", 0.4577, 0.9434, 0.9616], ["O", 0.4559, 0.6344, 0.7786], ["O", 0.3311, 0.1547, 0.9604], ["O", 0.1762, 0.9625, 0.9032], ["Ga", 0.704, 0.9477, 0.84], ["Ga", 0.018, 0.7311, 0.7505], ["O", 0.496, 0.5229, 0.6211], ["Ti", 0.7211, 0.1486, 0.7658], ["O", 0.4627, 0.2444, 0.8424], ["O", 0.4567, 0.901, 0.7054], ["O", 0.9453, 0.0748, 0.7204], ["O", 0.4083, 0.0331, 0.6644], ["Ga", 0.3265, 0.4939, 0.9463], ["O", 0.7038, 0.8831, 0.6198], ["O", 0.5091, 0.365, 0.666], ["O", 0.0181, 0.9996, 0.9663], ["O", 0.6829, 0.8374, 0.8718], ["O", 0.215, 0.6057, 0.8122], ["O", 0.0351, 0.5923, 0.7697], ["O", 0.9773, 0.5101, 0.6162], ["O", 0.6887, 0.3873, 0.622], ["O", 0.046, 0.7898, 0.8058], ["O", 0.3679, 0.284, 0.7626], ["Ga", 0.9961, 0.3266, 0.9473], ["O", 0.34, 0.6589, 0.7248], ["O", 0.7608, 0.7895, 0.719], ["O", 0.2653, 0.2796, 0.8752], ["O", 0.2708, 0.4954, 0.6727], ["O", 0.4625, 0.4602, 0.9604], ["O", 0.9175, 0.6393, 0.7179], ["O", 0.1529, 0.0422, 0.8458], ["O", 0.9997, 0.1364, 0.8796], ["Ga", 0.8139, 0.2807, 0.8361], ["Ti", 0.8704, 0.9422, 0.7466], ["Ga", 0.2987, 0.2361, 0.8393], ["O", 0.29, 0.6279, 0.6201], ["Ga", 0.5943, 0.6418, 0.8722], ["Ga", 0.2116, 0.2717, 0.7767], ["Ti", 0.1617, 0.0338, 0.9403], ["O", 0.2561, 0.4898, 0.9127], ["O", 0.5246, 0.9965, 0.6193], ["Ga", 0.1343, 0.6336, 0.6374], ["Ti", 0.4089, 0.7402, 0.7979], ["O", 0.9659, 0.3062, 0.9103], ["O", 0.0406, 0.7799, 0.6749], ["O", 0.9832, 0.2839, 0.824], ["Ti", 0.324, 0.8009, 0.9432], ["O", 0.0214, 0.2128, 0.6682], ["O", 0.7417, 0.1342, 0.808], ["O", 0.5867, 0.2004, 0.7694], ["O", 0.1632, 0.3594, 0.9639], ["Ga", 0.847, 0.8533, 0.6345], ["O", 0.1778, 0.7921, 0.7278], ["Ga", 0.6079, 0.8363, 0.9066], ["O", 0.7378, 0.0112, 0.9192], ["O", 0.8696, 0.9554, 0.8253], ["Ti", 0.6764, 0.023, 0.6357]]}, "structure_after_r2scan": {"lattice_angstrom": [[9.567, 5.524, 0.0], [-9.567, 5.524, 0.0], [0.0, 0.0, 48.195]], "sites_fractional": [["Ga", 0.9972, 0.5053, 0.5792], ["Ga", 0.1678, 0.8353, 0.5856], ["Ga", 0.0019, 0.0056, 0.5804], ["Ga", 0.1683, 0.3344, 0.5825], ["Ga", 0.3275, 0.6654, 0.5822], ["Ga", 0.3345, 0.1715, 0.5831], ["Ga", 0.4991, 0.5048, 0.5818], ["Ga", 0.6678, 0.8386, 0.5809], ["Ga", 0.4997, 0.0023, 0.5816], ["Ga", 0.6677, 0.3421, 0.5831], ["Ga", 0.8311, 0.6667, 0.5829], ["Ga", 0.8337, 0.1768, 0.5819], ["N", 0.1672, 0.6729, 0.5684], ["N", 0.332, 0.0019, 0.5702], ["N", 0.1682, 0.1699, 0.5682], ["N", 0.3323, 0.5016, 0.5687], ["N", 0.4973, 0.8321, 0.5692], ["N", 0.5006, 0.3383, 0.5693], ["N", 0.6666, 0.6714, 0.5688], ["N", 0.8342, 0.0086, 0.5685], ["N", 0.6655, 0.1737, 0.569], ["N", 0.8289, 0.5041, 0.5673], ["N", 0.0003, 0.8345, 0.5703], ["N", 0.0027, 0.3374, 0.569], ["Ga", 0.1674, 0.6686, 0.5283], ["Ga", 0.3323, 0.9998, 0.5292], ["Ga", 0.1675, 0.1675, 0.5282], ["Ga", 0.3332, 0.5001, 0.5284], ["Ga", 0.4993, 0.8327, 0.5284], ["Ga", 0.5003, 0.3338, 0.5288], ["Ga", 0.6669, 0.667, 0.5283], ["Ga", 0.8337, 0.0015, 0.5281], ["Ga", 0.6665, 0.1681, 0.5285], ["Ga", 0.8318, 0.5004, 0.5277], ["Ga", 0.0005, 0.8325, 0.5291], ["Ga", 0.0007, 0.3334, 0.5283], ["N", 0.0, 0.5, 0.515], ["N", 0.1667, 0.8333, 0.515], ["N", 0.0, 0.0, 0.515], ["N", 0.1667, 0.3333, 0.515], ["N", 0.3333, 0.6667, 0.515], ["N", 0.3333, 0.1667, 0.515], ["N", 0.5, 0.5, 0.515], ["N", 0.6667, 0.8333, 0.515], ["N", 0.5, 0.0, 0.515], ["N", 0.6667, 0.3333, 0.515], ["N", 0.8333, 0.6667, 0.515], ["N", 0.8333, 0.1667, 0.515], ["Ga", 0.0, 0.5, 0.4744], ["Ga", 0.1667, 0.8333, 0.4744], ["Ga", 0.0, 0.0, 0.4744], ["Ga", 0.1667, 0.3333, 0.4744], ["Ga", 0.3333, 0.6667, 0.4744], ["Ga", 0.3333, 0.1667, 0.4744], ["Ga", 0.5, 0.5, 0.4744], ["Ga", 0.6667, 0.8333, 0.4744], ["Ga", 0.5, 0.0, 0.4744], ["Ga", 0.6667, 0.3333, 0.4744], ["Ga", 0.8333, 0.6667, 0.4744], ["Ga", 0.8333, 0.1667, 0.4744], ["N", 0.1667, 0.6667, 0.4611], ["N", 0.3333, 1.0, 0.4611], ["N", 0.1667, 0.1667, 0.4611], ["N", 0.3333, 0.5, 0.4611], ["N", 0.5, 0.8333, 0.4611], ["N", 0.5, 0.3333, 0.4611], ["N", 0.6667, 0.6667, 0.4611], ["N", 0.8333, 1.0, 0.4611], ["N", 0.6667, 0.1667, 0.4611], ["N", 0.8333, 0.5, 0.4611], ["N", 0.0, 0.8333, 0.4611], ["N", 1.0, 0.3333, 0.4611], ["Ga", 0.1667, 0.6667, 0.4205], ["Ga", 0.3333, 1.0, 0.4205], ["Ga", 0.1667, 0.1667, 0.4205], ["Ga", 0.3333, 0.5, 0.4205], ["Ga", 0.5, 0.8333, 0.4205], ["Ga", 0.5, 0.3333, 0.4205], ["Ga", 0.6667, 0.6667, 0.4205], ["Ga", 0.8333, 1.0, 0.4205], ["Ga", 0.6667, 0.1667, 0.4205], ["Ga", 0.8333, 0.5, 0.4205], ["Ga", 0.0, 0.8333, 0.4205], ["Ga", 1.0, 0.3333, 0.4205], ["N", 0.0, 0.5, 0.4072], ["N", 0.1667, 0.8333, 0.4072], ["N", 0.0, 0.0, 0.4072], ["N", 0.1667, 0.3333, 0.4072], ["N", 0.3333, 0.6667, 0.4072], ["N", 0.3333, 0.1667, 0.4072], ["N", 0.5, 0.5, 0.4072], ["N", 0.6667, 0.8333, 0.4072], ["N", 0.5, 0.0, 0.4072], ["N", 0.6667, 0.3333, 0.4072], ["N", 0.8333, 0.6667, 0.4072], ["N", 0.8333, 0.1667, 0.4072], ["Ga", 0.0, 0.5, 0.3666], ["Ga", 0.1667, 0.8333, 0.3666], ["Ga", 0.0, 0.0, 0.3666], ["Ga", 0.1667, 0.3333, 0.3666], ["Ga", 0.3333, 0.6667, 0.3666], ["Ga", 0.3333, 0.1667, 0.3666], ["Ga", 0.5, 0.5, 0.3666], ["Ga", 0.6667, 0.8333, 0.3666], ["Ga", 0.5, 0.0, 0.3666], ["Ga", 0.6667, 0.3333, 0.3666], ["Ga", 0.8333, 0.6667, 0.3666], ["Ga", 0.8333, 0.1667, 0.3666], ["N", 0.1667, 0.6667, 0.3533], ["N", 0.3333, 1.0, 0.3533], ["N", 0.1667, 0.1667, 0.3533], ["N", 0.3333, 0.5, 0.3533], ["N", 0.5, 0.8333, 0.3533], ["N", 0.5, 0.3333, 0.3533], ["N", 0.6667, 0.6667, 0.3533], ["N", 0.8333, 1.0, 0.3533], ["N", 0.6667, 0.1667, 0.3533], ["N", 0.8333, 0.5, 0.3533], ["N", 0.0, 0.8333, 0.3533], ["N", 1.0, 0.3333, 0.3533], ["H", 0.3333, 1.0, 0.3322], ["H", 0.1667, 0.1667, 0.3322], ["H", 0.3333, 0.5, 0.3322], ["H", 0.5, 0.8333, 0.3322], ["H", 0.6667, 0.6667, 0.3322], ["H", 0.6667, 0.1667, 0.3322], ["H", 0.8333, 0.5, 0.3322], ["H", 0.0, 0.8333, 0.3322], ["H", 1.0, 0.3333, 0.3322], ["Ga", 0.9978, 0.4964, 0.0008], ["Ga", 0.1679, 0.8307, 0.9986], ["Ga", 0.0051, 0.0004, 0.0037], ["Ga", 0.1651, 0.3313, 0.0017], ["Ga", 0.337, 0.664, 0.0018], ["Ga", 0.3324, 0.1616, 0.9981], ["Ga", 0.4978, 0.4899, 0.9992], ["Ga", 0.6686, 0.8301, 0.0014], ["Ga", 0.4973, 0.9952, 0.9985], ["Ga", 0.6643, 0.329, 0.9984], ["Ga", 0.8345, 0.6633, 0.9973], ["Ga", 0.8342, 0.1634, 0.0017], ["N", 0.1678, 0.6636, 0.0129], ["N", 0.3319, 0.9968, 0.0127], ["N", 0.1726, 0.1692, 0.0142], ["N", 0.3358, 0.497, 0.0138], ["N", 0.5031, 0.8319, 0.0136], ["N", 0.497, 0.3264, 0.0132], ["N", 0.666, 0.6595, 0.0117], ["N", 0.8349, 0.9974, 0.0148], ["N", 0.6651, 0.1612, 0.0123], ["N", 0.8314, 0.4973, 0.0127], ["N", 0.0004, 0.8285, 0.0129], ["N", 0.9988, 0.3318, 0.0144], ["Ga", 0.1666, 0.6667, 0.0537], ["Ga", 0.3331, 1.0, 0.0532], ["Ga", 0.169, 0.1678, 0.0543], ["Ga", 0.3343, 0.4997, 0.0541], ["Ga", 0.5007, 0.8341, 0.054], ["Ga", 0.4992, 0.332, 0.0534], ["Ga", 0.6668, 0.6649, 0.0531], ["Ga", 0.8333, 0.9999, 0.0547], ["Ga", 0.6657, 0.166, 0.0532], ["Ga", 0.8324, 0.4996, 0.0532], ["Ga", 0.9999, 0.8313, 0.0536], ["Ga", 0.9999, 0.3335, 0.0544], ["N", 0.0, 0.5, 0.0672], ["N", 0.1667, 0.8333, 0.0672], ["N", 0.0, 0.0, 0.0672], ["N", 0.1667, 0.3333, 0.0672], ["N", 0.3333, 0.6667, 0.0672], ["N", 0.3333, 0.1667, 0.0672], ["N", 0.5, 0.5, 0.0672], ["N", 0.6667, 0.8333, 0.0672], ["N", 0.5, 0.0, 0.0672], ["N", 0.6667, 0.3333, 0.0672], ["N", 0.8333, 0.6667, 0.0672], ["N", 0.8333, 0.1667, 0.0672], ["Ga", 0.0, 0.5, 0.1078], ["Ga", 0.1667, 0.8333, 0.1078], ["Ga", 0.0, 0.0, 0.1078], ["Ga", 0.1667, 0.3333, 0.1078], ["Ga", 0.3333, 0.6667, 0.1078], ["Ga", 0.3333, 0.1667, 0.1078], ["Ga", 0.5, 0.5, 0.1078], ["Ga", 0.6667, 0.8333, 0.1078], ["Ga", 0.5, 0.0, 0.1078], ["Ga", 0.6667, 0.3333, 0.1078], ["Ga", 0.8333, 0.6667, 0.1078], ["Ga", 0.8333, 0.1667, 0.1078], ["N", 0.1667, 0.6667, 0.1211], ["N", 0.3333, 1.0, 0.1211], ["N", 0.1667, 0.1667, 0.1211], ["N", 0.3333, 0.5, 0.1211], ["N", 0.5, 0.8333, 0.1211], ["N", 0.5, 0.3333, 0.1211], ["N", 0.6667, 0.6667, 0.1211], ["N", 0.8333, 1.0, 0.1211], ["N", 0.6667, 0.1667, 0.1211], ["N", 0.8333, 0.5, 0.1211], ["N", 0.0, 0.8333, 0.1211], ["N", 1.0, 0.3333, 0.1211], ["Ga", 0.1667, 0.6667, 0.1617], ["Ga", 0.3333, 1.0, 0.1617], ["Ga", 0.1667, 0.1667, 0.1617], ["Ga", 0.3333, 0.5, 0.1617], ["Ga", 0.5, 0.8333, 0.1617], ["Ga", 0.5, 0.3333, 0.1617], ["Ga", 0.6667, 0.6667, 0.1617], ["Ga", 0.8333, 1.0, 0.1617], ["Ga", 0.6667, 0.1667, 0.1617], ["Ga", 0.8333, 0.5, 0.1617], ["Ga", 0.0, 0.8333, 0.1617], ["Ga", 1.0, 0.3333, 0.1617], ["N", 0.0, 0.5, 0.1749], ["N", 0.1667, 0.8333, 0.1749], ["N", 0.0, 0.0, 0.1749], ["N", 0.1667, 0.3333, 0.1749], ["N", 0.3333, 0.6667, 0.1749], ["N", 0.3333, 0.1667, 0.1749], ["N", 0.5, 0.5, 0.1749], ["N", 0.6667, 0.8333, 0.1749], ["N", 0.5, 0.0, 0.1749], ["N", 0.6667, 0.3333, 0.1749], ["N", 0.8333, 0.6667, 0.1749], ["N", 0.8333, 0.1667, 0.1749], ["Ga", 0.0, 0.5, 0.2156], ["Ga", 0.1667, 0.8333, 0.2156], ["Ga", 0.0, 0.0, 0.2156], ["Ga", 0.1667, 0.3333, 0.2156], ["Ga", 0.3333, 0.6667, 0.2156], ["Ga", 0.3333, 0.1667, 0.2156], ["Ga", 0.5, 0.5, 0.2156], ["Ga", 0.6667, 0.8333, 0.2156], ["Ga", 0.5, 0.0, 0.2156], ["Ga", 0.6667, 0.3333, 0.2156], ["Ga", 0.8333, 0.6667, 0.2156], ["Ga", 0.8333, 0.1667, 0.2156], ["N", 0.1667, 0.6667, 0.2288], ["N", 0.3333, 1.0, 0.2288], ["N", 0.1667, 0.1667, 0.2288], ["N", 0.3333, 0.5, 0.2288], ["N", 0.5, 0.8333, 0.2288], ["N", 0.5, 0.3333, 0.2288], ["N", 0.6667, 0.6667, 0.2288], ["N", 0.8333, 1.0, 0.2288], ["N", 0.6667, 0.1667, 0.2288], ["N", 0.8333, 0.5, 0.2288], ["N", 0.0, 0.8333, 0.2288], ["N", 1.0, 0.3333, 0.2288], ["H", 0.3333, 1.0, 0.25], ["H", 0.1667, 0.1667, 0.25], ["H", 0.3333, 0.5, 0.25], ["H", 0.5, 0.8333, 0.25], ["H", 0.6667, 0.6667, 0.25], ["H", 0.6667, 0.1667, 0.25], ["H", 0.8333, 0.5, 0.25], ["H", 0.0, 0.8333, 0.25], ["H", 1.0, 0.3333, 0.25], ["O", 0.1829, 0.6688, 0.921], ["Ti", 0.5763, 0.0821, 0.6968], ["O", 0.8973, 0.2833, 0.7635], ["O", 0.7582, 0.3608, 0.8626], ["O", 0.1602, 0.451, 0.8654], ["O", 0.8131, 0.1947, 0.6211], ["O", 0.6499, 0.6816, 0.9105], ["Ga", 0.396, 0.1794, 0.6553], ["O", 0.5352, 0.7118, 0.6711], ["O", 0.6577, 0.5285, 0.858], ["Ti", 0.8523, 0.9932, 0.9474], ["Ga", 0.8614, 0.1411, 0.8898], ["Ga", 0.0869, 0.7717, 0.8829], ["O", 0.4848, 0.5071, 0.7192], ["O", 0.4849, 0.1706, 0.7119], ["O", 0.1737, 0.8114, 0.6239], ["Ga", 0.5745, 0.3283, 0.8708], ["O", 0.9854, 0.4831, 0.9617], ["O", 0.4316, 0.631, 0.8671], ["O", 0.5479, 0.8315, 0.8216], ["Ti", 0.5204, 0.2645, 0.7462], ["Ga", 0.3334, 0.4969, 0.6371], ["Ga", 0.216, 0.9033, 0.6607], ["Ga", 0.6444, 0.3886, 0.6938], ["O", 0.7115, 0.0373, 0.6723], ["O", 0.6899, 0.114, 0.7255], ["O", 0.446, 0.7945, 0.9107], ["Ga", 0.8862, 0.7495, 0.6953], ["O", 0.4031, 0.8505, 0.7729], ["Ga", 0.9198, 0.1165, 0.7994], ["O", 0.9085, 0.4842, 0.8223], ["O", 0.0008, 0.0076, 0.6189], ["O", 0.2312, 0.7166, 0.6719], ["O", 0.2025, 0.076, 0.6656], ["O", 0.3222, 0.1811, 0.6203], ["O", 0.9765, 0.866, 0.754], ["Ga", 0.8324, 0.5461, 0.8492], ["Ga", 0.003, 0.8782, 0.8221], ["Ga", 0.3573, 0.8205, 0.737], ["O", 0.928, 0.9113, 0.9238], ["Ga", 0.0812, 0.6541, 0.7008], ["Ga", 0.1736, 0.4226, 0.828], ["Ga", 0.1601, 0.3173, 0.8908], ["O", 0.8704, 0.1653, 0.9637], ["O", 0.7125, 0.2878, 0.6739], ["O", 0.2037, 0.4068, 0.7561], ["Ti", 0.2842, 0.6262, 0.8845], ["Ga", 0.8317, 0.3647, 0.6416], ["O", 0.7121, 0.8506, 0.9638], ["Ga", 0.6387, 0.5061, 0.6408], ["Ga", 0.4948, 0.3039, 0.9426], ["O", 0.047, 0.1147, 0.7761], ["Ga", 0.8199, 0.7169, 0.9249], ["O", 0.957, 0.7415, 0.8534], ["O", 0.942, 0.6634, 0.9088], ["O", 0.666, 0.4147, 0.7309], ["O", 0.7194, 0.587, 0.6775], ["O", 0.7566, 0.1154, 0.8594], ["Ga", 0.0657, 0.6164, 0.804], ["Ga", 0.0243, 0.647, 0.9421], ["Ga", 0.8813, 0.0502, 0.685], ["O", 0.0599, 0.4708, 0.7119], ["O", 0.0015, 0.4664, 0.6612], ["O", 0.167, 0.8131, 0.96], ["O", 0.187, 0.328, 0.621], ["O", 0.5206, 0.3201, 0.9062], ["Ga", 0.6057, 0.6525, 0.699], ["O", 0.2121, 0.7274, 0.8687], ["Ga", 0.136, 0.0705, 0.8747], ["O", 0.2662, 0.3332, 0.8126], ["O", 0.3566, 0.6572, 0.9631], ["O", 0.7973, 0.6741, 0.6212], ["Ga", 0.379, 0.698, 0.6865], ["O", 0.639, 0.3156, 0.9617], ["Ga", 0.1362, 0.1576, 0.6407], ["O", 0.768, 0.9863, 0.7674], ["O", 0.8745, 0.8905, 0.6705], ["Ga", 0.086, 0.3848, 0.6809], ["Ga", 0.0513, 0.4328, 0.7492], ["Ga", 0.3861, 0.5385, 0.7446], ["O", 0.1652, 0.1849, 0.921], ["O", 0.8616, 0.6629, 0.9591], ["O", 0.4569, 0.9444, 0.962], ["O", 0.4615, 0.6261, 0.7776], ["O", 0.3224, 0.1464, 0.9587], ["O", 0.1602, 0.9533, 0.8991], ["Ga", 0.7142, 0.9542, 0.8368], ["Ga", 0.0297, 0.7361, 0.7528], ["O", 0.4973, 0.5202, 0.6208], ["Ti", 0.7252, 0.1384, 0.7639], ["O", 0.4784, 0.2365, 0.8403], ["O", 0.4621, 0.8955, 0.7047], ["O", 0.949, 0.0808, 0.7192], ["O", 0.4111, 0.0269, 0.664], ["Ga", 0.3295, 0.4883, 0.9469], ["O", 0.7078, 0.8817, 0.6193], ["O", 0.5082, 0.3605, 0.6657], ["O", 0.0262, 0.0314, 0.9663], ["O", 0.6992, 0.8433, 0.8686], ["O", 0.2234, 0.5973, 0.8119], ["O", 0.0517, 0.5841, 0.7663], ["O", 0.9714, 0.5179, 0.6156], ["O", 0.686, 0.3816, 0.6214], ["O", 0.0464, 0.7724, 0.7982], ["O", 0.3743, 0.274, 0.7616], ["Ga", 0.9969, 0.3341, 0.9467], ["O", 0.3398, 0.653, 0.7242], ["O", 0.7645, 0.7893, 0.718], ["O", 0.2754, 0.2606, 0.8712], ["O", 0.2738, 0.49, 0.6724], ["O", 0.4626, 0.4506, 0.9606], ["O", 0.9244, 0.6401, 0.7198], ["O", 0.1603, 0.0313, 0.838], ["O", 0.0104, 0.1316, 0.8766], ["Ga", 0.8228, 0.2761, 0.8339], ["Ti", 0.8759, 0.9439, 0.7446], ["Ga", 0.3156, 0.228, 0.835], ["O", 0.2855, 0.6201, 0.6197], ["Ga", 0.603, 0.6468, 0.8702], ["Ga", 0.2184, 0.2662, 0.7746], ["Ti", 0.1462, 0.0395, 0.9362], ["O", 0.2794, 0.4813, 0.9117], ["O", 0.5258, 0.9928, 0.6188], ["Ga", 0.1308, 0.627, 0.6377], ["Ti", 0.4165, 0.733, 0.7971], ["O", 0.9833, 0.3007, 0.91], ["O", 0.042, 0.772, 0.6752], ["O", 0.994, 0.2844, 0.822], ["Ti", 0.3442, 0.7936, 0.9414], ["O", 0.0256, 0.2055, 0.6668], ["O", 0.7484, 0.1221, 0.8075], ["O", 0.5898, 0.1871, 0.7699], ["O", 0.1614, 0.3628, 0.964], ["Ga", 0.8488, 0.8484, 0.6345], ["O", 0.1867, 0.7973, 0.7284], ["Ga", 0.626, 0.8407, 0.9035], ["O", 0.7514, 0.0143, 0.9171], ["O", 0.8769, 0.952, 0.8212], ["Ti", 0.6779, 0.0192, 0.6353]]}, "definitions": "The barrier for holes is the channel's valence edge less the insulator's, and that for electrons is the insulator's conduction edge less the channel's. By our own rule, the glass's valence edge passes over one filled level for every 20 anions, which in oxides usually puts it 0.2 to 0.7 eV under the highest, and with nitrogen can put it further. Its conduction edge passes over up to as many empty levels that are spread over fewer than ten atoms.", "run_times": ["r²SCAN and HSE06 on the channel's crystal (4 atoms): 11 s on 16 vCPUs (Intel Xeon).", "melt, quench and vibrations of the glass with PET-MAD, 6 runs (117 atoms): 940 to 2,335 s each on 4 vCPUs (AMD EPYC, Intel Xeon).", "r²SCAN relaxation of the glass in the DFT code, 6 runs (117 atoms): 275 to 607 s each on 16 vCPUs (Intel Xeon).", "levels of the glass in the DFT code, once with HSE06 and twice with dielectric-dependent PBE0, 6 runs (117 atoms): 354 to 518 s each on 16 vCPUs (AMD EPYC, Intel Xeon).", "melt and quench of the insulator on the channel with PET-MAD, 10 runs (307 atoms): 1,610 to 1,977 s each on 16 vCPUs (AMD EPYC).", "r²SCAN relaxation of the stack in the DFT code, 10 runs (397 atoms): 468 to 921 s each on 16 vCPUs (AMD EPYC, Intel Xeon)."]}